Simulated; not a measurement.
{"formula": "AlP", "space_group": "P6_3/mmc", "property": "Seebeck coefficient against doping and temperature", "of": {"carriers": "electrons"}, "method": {"name": "Boltzmann equation at a constant relaxation time, on HSE06's bands with spin–orbit coupling, as our own script fitted them to its levels and r²SCAN's", "program": "The DFT code and BoltzTraP2 26.3.1", "known_error": "In our tests on five undoped semimetals at 300 K, it had the wrong sign in two, and missed the measured coefficients by 8 to 79 μV/K, while it gave another, Fe₂VAl, a false gap of about 1 eV. In later tests with the DFT code on ScAs and WSi₂, whose bands overlap by over 1 eV, it had the right signs, and missed their small coefficients by up to 7 μV/K. Our only test on a doped crystal whose bands overlap by over 0.1 eV in r²SCAN was Cu₃SbSe₄, which is really a semiconductor, and there it missed measured coefficients by up to 370 μV/K."}, "notes": ["Each mass is that of one parabolic band with as many electrons and the same conductivity or Seebeck coefficient. Those are of the electrons alone, and count the undoped crystal's own among them.", "The values without an axis are for grains of all orientations side by side.", "While one sign of carrier conducts, the coefficient depends on how the relaxation time changes with energy, and not on its length. The second set of values has scattering in proportion to the density of states, which in doped crystals missed measurements by more, nearly always falling short, and sometimes had the wrong sign. Among undoped semimetals it had the measured sign in CoSi, NbP, NbAs, TaAs and ScAs, but on r²SCAN's bands not in Fe₂VAl.", "Doping only moves the Fermi level in the static crystal's bands, which is crude at 10²¹ per cm³. Phonon drag and polarons are left out, and whether the crystal can be so doped or so heated isn't calculated."], "caution": "Some of these results are doubtful; see the notes after them.", "values": {"seebeck_coefficient_microvolt_per_K": null}, "structure": {"cell": {"a": 3.598, "c": 5.705}, "sites": [["Al", "2a", 0, 0, 0], ["P", "2c", "1/3", "2/3", 0.25]], "relaxed_in": "r²SCAN", "starting_structure": "a calculated one from the Materials Cloud three-dimensional crystals database, as copied in the data set Massive Atomic Diversity"}, "ground_state": {"method": "r²SCAN", "program": "dft", "energy_above_hull_meV_per_atom": 309, "magnetic_order": "none"}, "notes_on_the_results": {"notes": ["The interpolation puts a band edge 55 meV beyond every calculated level, which is more than our check allows. So the figures are only a guide, and aren't counted as this crystal's values.", "The bands are r²SCAN's, corrected by a fit to HSE06's own levels at 69 k-points. Near the edges the fit misses a point that is left out of it by about 4 meV, on average.", "The bands have an overlap of 1.80 eV, against an overlap of 1.73 eV in r²SCAN with spin–orbit coupling. A narrow gap or an overlap can change much with the method, and these results with it.", "Within 0.3 eV of their bottom, the conduction bands have minima at K (2 valleys). Valleys with a barrier of under 15 meV between them count as one.", "BoltzTraP2 interpolated the bands from 680 k-points that symmetry leaves distinct, and misses further points in and around the overlap by about 6 meV.", "If the real crystal has a gap, even HSE06 may leave it too narrow or closed, since the structure was relaxed without one, which can move the bonds that set it.", "The undoped crystal's own electrons and holes change the coefficient by 10 μV/K or more up to 10²⁰ per cm³ at 300 K, up to 10²¹ at 600 K and up to 10²¹ at 900 K, and the second set's often at heavier doping and lower temperature too. Those values, of which some even have their sign reversed, hang on the overlap, and on giving electrons and holes the same relaxation time.", "The undoped values hang on the overlap, and the coefficient above all on the assumption that electrons and holes have the same relaxation time. At 900 K the two sets disagree even in its sign, so the bands alone don't settle it.", "The highest power factor is sought among the dopings of 10¹⁷ to 10²¹ per cm³ that give the coefficient the carriers' own sign, and leave the Fermi level within 0.5 eV of the overlap. At 600 and 900 K it is still rising at one of those limits. At 300, 600 and 900 K its coefficient is under 100 μV/K in size, so the carriers' own conduction of heat would leave a poor thermoelectric.", "The remaining notes are on the crystal's structure and ground state.", "The crystal lies 309 meV per atom above another structure of this formula, a measured one (COD 9008831) in space group F-43m."]}, "run_times": {"this_property": ["r²SCAN+SOC single point with band energies, 4 runs (4 atoms, 1,152 k-points): from 6 s (bands at 64 k-points) to 17 s (bands at 291 k-points) on 16 vCPUs (AMD EPYC), summing to 44 s.", "r²SCAN+SOC single point with band energies, 4 runs (4 atoms, 1,152 k-points): from 10 s (bands at 17 k-points) to 12 s (bands at 21 k-points) on 4 vCPUs (AMD EPYC), summing to 43 s.", "Gaussian-process model of a hybrid's correction to the bands, 3 runs: 1 s each on 4 vCPUs (AMD EPYC), summing to 3 s.", "HSE06+SOC single point with band energies, 2 runs (4 atoms, 144 k-points, light settings): 2.0 min (bands at 20 k-points) and 2.9 min (bands at 28 k-points) on 16 vCPUs (AMD EPYC).", "BoltzTraP2, band interpolation and Boltzmann transport (4 atoms, 7 bands, 680 irreducible k-points): 70 s on 4 vCPUs (AMD EPYC).", "BoltzTraP2, band interpolation and search for valleys (4 atoms, 7 bands, 680 irreducible k-points): 59 s on 4 vCPUs (AMD EPYC).", "Together these used 1.7 vCPU-hours."]}}